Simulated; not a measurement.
{"series": "A molecule breaks one of a surface atom's bonds (the etchant: HX; the proton's relay: H₂O; the surface: β-Si₃N₄(0001) with 6.0 X and 6.0 NH per nm²; the site: 1; the bond: to *N (a back bond); the atom's end groups: X₃; the atom's bonds to the solid: 1; the earlier steps: 2 × HX)", "what_changes": "the halogen X", "about": "These values are gathered from the members' own records, and the series may have further members that aren't given here. A pair of members is compared in the methods that have both. The methods disagree on it if two put it in opposite orders, each by more than any stated margin, and it's otherwise too close to tell if one is within that margin. Signs are counted likewise. A percentage is null where the mean size is within the margin. Agreement between methods doesn't show that they're right.", "quantities": [{"quantity": "the barrier from the lowest earlier minimum on the surface to the saddle, in eV"}, {"quantity": "the largest rise on the whole way from the reactants to the products, any desorption included, in eV"}, {"quantity": "the saddle's energy from the gas, in eV"}, {"quantity": "the adsorption energy, in eV", "methods_and_checks": ["Plane-wave PAW DFT on slabs in VASP 6.6.1, with no zero-point terms. A learned potential proposed the structures, r²SCAN+rVV10 converged them, and any other method is a single point on those. Where 17 saddles from the same search were set against experiments, mostly for small molecules on silicon and metals, r²SCAN+rVV10's energy from the gas was off by 0.38 eV on average (70% of their mean size), and too low in 16. Against seven measured activation energies of eliminations from silanes, halodisilanes and germanes in the gas, r²SCAN+rVV10 with zero-point terms was off by 0.18 eV on average (8%), and missed our mark on the changes between like reactions (0.28 eV off, or about 100% of their mean size). On those molecules ωB97M-V (7%) and CCSD(T) (5%) met our marks. The highest step of one atom's removal didn't predict the measured activation energies of eight whole etches of Si and SiO₂, and missed our mark. Three of those, all by halogens or their atoms, had a stage for which no path to a stable product was found, and the other five were off by 0.8 eV on average (about 80%). These checks, and any counts of repeated searches, are from calculations in our DFT code, another code. The quickest 26 of 28 steps that were searched afresh in both codes had the same sort of outcome, though in one a search found only a part of the path. Their r²SCAN+rVV10 barriers and other energies differed by a mean 0.018 eV (under 2%), and by at most 0.05 eV but for two reaction energies (0.13 and 0.28 eV), whose searches probably found different products. The other 2 weren't compared. RPBE has no dispersion term, so can put a state that dispersion binds, as it does a large adsorbed molecule, far too high. The methods' agreement is therefore also counted without it. A value “on a cluster” is a hybrid's on the slab, corrected to the named method on a cluster that is cut from it, and so isn't independent of that hybrid's."], "agreement": {"margin": 0.03, "all methods but CCSD(T) on a cluster and RPBE and ωB97M-V on a cluster": {"on_each_pair's_order": {"agree": 1, "disagree": 0}}, "all methods": {"on_each_pair's_order": {"agree": 1, "disagree": 0}}, "HSE06-D3(BJ) against r²SCAN+rVV10": {"on_each_pair's_order": {"agree": 1, "disagree": 0}, "mean_difference": 0.11, "mean_absolute_difference_as_percent_of_the_mean_size": 12.2}, "rev-vdW-DF2 against r²SCAN+rVV10": {"on_each_pair's_order": {"agree": 1, "disagree": 0}, "mean_difference": 0.105, "mean_absolute_difference_as_percent_of_the_mean_size": 11.6}, "CCSD(T) on a cluster against r²SCAN+rVV10": {"on_each_pair's_order": {"agree": 1, "disagree": 0}, "mean_difference": 0.18, "mean_absolute_difference_as_percent_of_the_mean_size": 19.9}, "RPBE against r²SCAN+rVV10": {"on_each_pair's_order": {"agree": 1, "disagree": 0}, "mean_difference": 0.74, "mean_absolute_difference_as_percent_of_the_mean_size": 81.8}, "ωB97M-V on a cluster against r²SCAN+rVV10": {"on_each_pair's_order": {"agree": 1, "disagree": 0}, "mean_difference": 0.14, "mean_absolute_difference_as_percent_of_the_mean_size": 15.5}}}, {"quantity": "the reaction energy, in eV", "methods_and_checks": ["Plane-wave PAW DFT on slabs in VASP 6.6.1, with no zero-point terms. A learned potential proposed the structures, r²SCAN+rVV10 converged them, and any other method is a single point on those. Where 17 saddles from the same search were set against experiments, mostly for small molecules on silicon and metals, r²SCAN+rVV10's energy from the gas was off by 0.38 eV on average (70% of their mean size), and too low in 16. Against seven measured activation energies of eliminations from silanes, halodisilanes and germanes in the gas, r²SCAN+rVV10 with zero-point terms was off by 0.18 eV on average (8%), and missed our mark on the changes between like reactions (0.28 eV off, or about 100% of their mean size). On those molecules ωB97M-V (7%) and CCSD(T) (5%) met our marks. The highest step of one atom's removal didn't predict the measured activation energies of eight whole etches of Si and SiO₂, and missed our mark. Three of those, all by halogens or their atoms, had a stage for which no path to a stable product was found, and the other five were off by 0.8 eV on average (about 80%). These checks, and any counts of repeated searches, are from calculations in our DFT code, another code. The quickest 26 of 28 steps that were searched afresh in both codes had the same sort of outcome, though in one a search found only a part of the path. Their r²SCAN+rVV10 barriers and other energies differed by a mean 0.018 eV (under 2%), and by at most 0.05 eV but for two reaction energies (0.13 and 0.28 eV), whose searches probably found different products. The other 2 weren't compared. RPBE has no dispersion term, so can put a state that dispersion binds, as it does a large adsorbed molecule, far too high. The methods' agreement is therefore also counted without it. A value “on a cluster” is a hybrid's on the slab, corrected to the named method on a cluster that is cut from it, and so isn't independent of that hybrid's."], "agreement": {"margin": 0.03, "all methods but CCSD(T) on a cluster and RPBE and ωB97M-V on a cluster": {"on_each_pair's_order": {"agree": 1, "disagree": 0}}, "all methods": {"on_each_pair's_order": {"agree": 1, "disagree": 0}}, "HSE06-D3(BJ) against r²SCAN+rVV10": {"on_each_pair's_order": {"agree": 1, "disagree": 0}, "mean_difference": 0.105, "mean_absolute_difference_as_percent_of_the_mean_size": 11.4}, "rev-vdW-DF2 against r²SCAN+rVV10": {"on_each_pair's_order": {"agree": 1, "disagree": 0}, "mean_difference": 0.04, "mean_absolute_difference_as_percent_of_the_mean_size": 6.5}, "CCSD(T) on a cluster against r²SCAN+rVV10": {"on_each_pair's_order": {"agree": 1, "disagree": 0}, "mean_difference": 0.09, "mean_absolute_difference_as_percent_of_the_mean_size": 12.0}, "RPBE against r²SCAN+rVV10": {"on_each_pair's_order": {"agree": 1, "disagree": 0}, "mean_difference": -0.74, "mean_absolute_difference_as_percent_of_the_mean_size": 80.4}, "ωB97M-V on a cluster against r²SCAN+rVV10": {"on_each_pair's_order": {"agree": 1, "disagree": 0}, "mean_difference": 0.095, "mean_absolute_difference_as_percent_of_the_mean_size": 10.3}}}]}